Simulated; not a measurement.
{"formula": "BaWO4", "space_group": "I4_1/a", "property": "the optical frequencies, with the atoms that move in each", "method": {"name": "lattice dynamics at Γ, starting from the crystal as relaxed in B3LYP", "program": "our DFT code", "run_in": "B3LYP", "as_run": ["Our DFT code calculated the vibrations at Γ by perturbation theory in B3LYP, for the relaxed crystal. The force constants come from a coarser k-mesh than usual, and are corrected by the change that r²SCAN shows between the two."], "in_general": "The harmonic frequencies at the zone centre of the primitive cell are calculated in the ground state's own method and magnetic order, for a metal or an insulator. They leave out the longitudinal shift, anharmonicity and the rest of the zone, so they can't show that a crystal is stable. Against 15 or more crystals' measurements, r²SCAN's and HSE06's highest frequency was typically 2 or 3% off, more if soft. Our DFT code gives the force constants, or VASP the forces on displaced atoms, from which our own scripts take them. The scripts impose the crystal's symmetry and the acoustic sum rule, and find the modes."}, "notes": ["Our DFT code calculated the vibrations at Γ by perturbation theory in B3LYP, for the relaxed crystal. The force constants come from a coarser k-mesh than usual, and are corrected by the change that r²SCAN shows between the two."], "values": {"lowest_optical_vibration_at_Γ_in_cm⁻¹": 67, "highest_vibration_at_Γ_without_the_longitudinal_shift_in_cm⁻¹": 937}, "structure": {"origin_choice": 2, "cell": {"a": 5.71, "c": 12.911}, "sites": [["Ba", "4a", 0, 0.25, 0.125], ["W", "4b", 0, 0.25, 0.625], ["O", "16f", 0.1205, 0.0196, 0.7021]], "relaxed_in": "B3LYP", "starting_structure": "a calculated one from the Materials Project"}, "notes_on_the_results": {"notes": ["Optical vibrations at Γ in cm⁻¹, each with the element that has the largest share of its kinetic energy: 67 (73% W), 78 (×2, 45% W), 94 (×2, 61% Ba), 101 (×2, 56% Ba), 102 (64% Ba), 119 (89% Ba), 128 (×2, 85% O), 151 (100% O), 181 (×2, 92% O), 207 (100% O), 274 (89% O), 302 (×2, 87% O), 323 (98% O), 327 (100% O), 351 (×2, 92% O), 352 (96% O), 374 (99% O), 378 (100% O), 792 (×2, 88% O), 799 (89% O), 804 (×2, 87% O), 830 (87% O), 935 (100% O), 937 (100% O). In a polar crystal these are the transverse frequencies.", "Each element's frequency in cm⁻¹, if one of its atoms moved in every primitive cell, all in step, with the other atoms held, as a root mean square over sites and directions: Ba 93, W 306 and O 515. The root mean square of all the frequencies at Γ, with the three acoustic ones as zero, is 441 cm⁻¹."]}, "run_times": {"this_calculation": ["Our DFT code, B3LYP DFPT Γ-point phonons with their ground state (12 atoms, 16 k-points): 12 min on 16 vCPUs (Intel Xeon).", "Our DFT code, r²SCAN DFPT Γ-point phonons with their ground state (12 atoms, 16 k-points): 5.1 min on 4 vCPUs (Intel Xeon).", "Our DFT code, r²SCAN DFPT Γ-point phonons with their ground state (12 atoms, 4×4×4 k-mesh): 1.9 min on 16 vCPUs (AMD EPYC).", "Together these used 4.1 vCPU-hours."]}}